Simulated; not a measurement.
{"formula": "Ti4Ta2Zn3C3", "space_group": "C2/c", "property": "relaxed structure and formation energy", "method": {"name": "r²SCAN", "program": "dft", "known_error": "On alloys and other crystals with few anions or none in our tests, it missed measured formation enthalpies by 0.05 eV per atom and volumes by 1.5% on average. Its competing phases and elements may have used any of our builds. Put on one zero, their energies agreed within 0.13 meV per atom in nine of ten, but about one magnetic run in fifty ended in another state."}, "notes": ["A learned potential took the relaxation's first steps, and DFT finished it. No distortion of lower symmetry was looked for, except any that an order of spins or orbitals brings, so the crystal may be unstable against one.", "The values with spin–orbit coupling rest on a further run, with no atom moved. All the others leave it out.", "The hull is built from a list of measured and predicted phases of these elements, in the same method. Most of those were relaxed by a learned potential and then loosely by DFT, which in a few left the potential's cell as it was.", "In our tests the cohesive energies of 22 transition metals missed by 0.4 eV per atom on average, and a compound carries its elements' errors in proportion.", "The states at the Fermi level are averaged over about 0.1 eV.", "A label such as Ti1 counts that element's sites, in the structure's order.", "Our list of phases has no other structure of this formula, so none was compared."], "values": {"formation_energy_eV_per_atom": -0.584, "energy_above_hull_meV_per_atom": 75, "cohesive_energy_eV_per_atom": 5.74, "band_gap_eV": 0.0, "states_at_fermi_level_per_eV_per_atom": 0.42, "unenhanced_sommerfeld_coefficient_mJ_per_K2_per_mol_of_atoms": 1.0, "density_g_per_cm3": 7.81, "volume_Å3_per_atom": 13.92, "magnetic_order": "none", "formation_energy_with_spin_orbit_eV_per_atom": -0.583, "band_gap_with_spin_orbit_eV": 0.0, "states_at_fermi_level_with_spin_orbit_per_eV_per_atom": 0.43, "dimensions_of_bonding": 3, "is_polar": false, "nearest_neighbours_Å": {"Ti–C": 2.1, "Ta–C": 2.12, "Ta–Zn": 2.81}, "neighbours": {"Ti1 and Ti2": "3 C at 2.10 to 2.13 Å, 3 Zn at 2.87 to 2.88 Å, 5 Ti at 2.91 to 3.10 Å and 4 Ta at 2.94 to 3.09 Å", "Ta": "3 C (1 at 2.12 and 2 at 2.14 Å), 3 Zn (1 at 2.81 and 2 at 2.82 Å), 8 Ti at 2.94 to 3.09 Å and 1 Ta at 2.96 Å", "Zn1 and Zn2": "2 Ta at 2.81 to 2.82 Å, 4 Ti at 2.87 to 2.88 Å and 6 Zn at 3.00 to 3.12 Å [anticuboctahedron]", "C1": "2 Ta at 2.12 Å and 4 Ti at 2.13 Å [CTa₂Ti₄ octahedron, angles 87 to 93°]", "C2": "4 Ti (2 at 2.10 and 2 at 2.12 Å) and 2 Ta at 2.14 Å [CTi₄Ta₂ octahedron, angles 87 to 93°]"}, "lowest_mixture_of_other_formulas": [{"formula": "Ti3Zn3C", "space_group": "Fd-3m", "share_of_atoms": 0.583, "formation_energy_eV_per_atom": -0.521, "structure_is_from": "the Materials Project"}, {"formula": "TiTa2C2", "space_group": "R-3m", "share_of_atoms": 0.417, "formation_energy_eV_per_atom": -0.853, "structure_is_from": "our own calculations"}], "energy_above_that_mixture_meV_per_atom": 75}, "structure": {"cell": {"a": 9.227, "b": 5.326, "c": 13.934, "beta": 102.74}, "sites": [["Ti", "8f", 0.1116, 0.0811, 0.0853], ["Ti", "8f", 0.2206, 0.0846, 0.4147], ["Ta", "8f", 0.0556, 0.4156, 0.9134], ["Zn", "4e", 0, 0.9084, 0.25], ["Zn", "8f", 0.1621, 0.4211, 0.2493], ["C", "4c", 0.25, 0.25, 0], ["C", "8f", 0.0837, 0.2486, 0.5]], "relaxed_in": "r²SCAN", "before_relaxation": {"source": "a calculated one from the Open Quantum Materials Database", "space_group": "C2/c", "cell": {"a": 9.26, "b": 5.349, "c": 13.983, "beta": 102.77}, "sites": [["Ti", "8f", 0.1114, 0.0809, 0.0845], ["Ti", "8f", 0.2207, 0.0846, 0.4155], ["Ta", "8f", 0.0554, 0.4153, 0.9124], ["Zn", "4e", 0, 0.9288, 0.25], ["Zn", "8f", 0.1722, 0.4106, 0.249], ["C", "4c", 0.25, 0.25, 0], ["C", "8f", 0.0829, 0.251, 0.5]]}}, "notes_on_the_results": {"notes": ["Through its 3 C, each Ti shares edges with 2 Ti and 1 Ta, and corners with 5 Ti (Ti–C–Ti 93 to 180°) and 4 Ta. Through its 3 C, Ta shares edges with 2 Ti and 1 Ta, and corners with 8 Ti and 1 Ta (Ta–C–Ta 180°). That count leaves out Zn.", "The formation energy is relative to ω-Ti (lower in r²SCAN than its usual form), bcc Ta, hcp Zn and graphite.", "No lower state came from starting with parallel or opposed spins."]}, "run_times": {"relaxation_and_ground_state": ["The learned potential PET-MAD, first guess at the structure, which DFT may not use (24 atoms): 10 s on 4 vCPUs (AMD EPYC).", "r²SCAN single point, 12 runs: from 6 s (24 atoms, 120 k-points, light settings) to 57 s (48 atoms, 60 k-points, spin-polarised, light settings) on 16 vCPUs, summing to 5.1 min.", "r²SCAN relaxation (24 atoms, 120 k-points, 7 steps): 19 s on 16 vCPUs (AMD EPYC).", "r²SCAN single point with band energies (24 atoms, 160 k-points, bands at 215 k-points): 34 s on 16 vCPUs (AMD EPYC).", "r²SCAN single point with density of states (24 atoms, 64 k-points, 512-point k-mesh for the density of states): 14 s on 16 vCPUs (AMD EPYC).", "r²SCAN+SOC single point with density of states (24 atoms, 64 k-points, 512-point k-mesh for the density of states): 2.6 min on 16 vCPUs (Intel Xeon).", "Together these used 2.4 vCPU-hours."]}}